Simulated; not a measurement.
{"formula": "Y3HfAl8", "space_group": "R3m", "property": "orbital make-up of the electronic states", "method": {"name": "r²SCAN, with Löwdin's projections of the states", "program": "our DFT code", "known_error": "In our tests on 61 crystals, our DFT code and VASP agreed within 0.05 eV on a centre and 1 point on a share nine times in ten, but another choice of orbitals often changes a share by 10 to 60% of itself, and typically moves a centre by 0.1 eV, or by 0.3 for an early metal's d and 0.7 for a metal's p."}, "notes": ["Our DFT code projects the states on free atoms' orbitals, made orthogonal by Löwdin's method, and our own script averages over energy, so counts and shares are approximate.", "A shell's centre is the mean energy of the middle 80% of its filled states, over all its element's atoms, and its marks are the means around their 10% and 90% points. Its count includes its share of the bonds, so a formally empty shell has one too.", "Energies are from the Fermi level, and states are counted down to −17 eV. A shell may have gaps between its marks, so its centre is a mean and needn't be a level. Weight in a distant band can pull a mark far out, and the centre too.", "Densities of states are of both spins, and are converged to about 5%, except beside narrow peaks and in dips. Those at the Fermi level are averaged over about 0.1 eV, so beside a steep edge they take in its tail.", "The rest of the states lies in shells that aren't named, such as most elements' outer s, or in no orbital, as between the atoms. Most metals' empty p shells aren't projected on, so their neighbours' counts and shares take in part of that weight.", "The d shell of Y is wide enough to take in part of the neighbours' states, so its weight in the filled states and at the Fermi level can be too high.", "These states are calculated without spin–orbit coupling, which would split Hf 5d."], "structure": {"cell": {"a": 5.473, "c": 26.859}, "sites": [["Y", "3a", 0, 0, 0], ["Y", "3a", 0, 0, 0.1257], ["Y", "3a", 0, 0, 0.5016], ["Hf", "3a", 0, 0, 0.6258], ["Al", "3a", 0, 0, 0.3129], ["Al", "3a", 0, 0, 0.8134], ["Al", "9b", 0.1664, 0.8336, 0.8984], ["Al", "9b", 0.1677, 0.8323, 0.3946]], "relaxed_in": "r²SCAN", "starting_structure": "a calculated one from the Alexandria database"}, "values": {"filled_shells": {"Y 4d": {"electrons_per_atom": 2.3, "centre_eV": -1.9, "lower_mark_eV": -5.4, "upper_mark_eV": -0.3}, "Hf 5d": {"electrons_per_atom": 3.0, "centre_eV": -1.64, "lower_mark_eV": -4.8, "upper_mark_eV": -0.3}, "Al 3p": {"electrons_per_atom": 2.3, "centre_eV": -3.26, "lower_mark_eV": -7.3, "upper_mark_eV": -0.7}}, "states_at_the_fermi_level_per_eV_per_atom": 0.37, "mean_states_per_eV_per_atom_in_ranges_from_the_fermi_level": {"−1.5 to 0 eV": 0.53, "−0.3 to 0 eV": 0.55, "0 to 0.3 eV": 0.29, "0 to 1.5 eV": 0.46}, "shares_at_the_fermi_level_percent": {"Y 4d": 43, "Al 3p": 27, "Hf 5d": 18, "the rest": 12}, "states_at_the_fermi_level_per_eV_per_atom_of_its_element": {"Y 4d": 0.64, "Hf 5d": 0.8, "Al 3p": 0.15}}, "ground_state": {"method": "r²SCAN", "program": "our DFT code", "energy_above_hull_meV_per_atom": 26, "magnetic_order": "none"}, "notes_on_the_results": {"notes": ["Within 1.5 eV of the Fermi level the density of states, per eV and atom and averaged over about 0.1 eV, is highest (0.73) at +1.45 eV. Within 1.5 eV of the Fermi level it is lowest (0.25) at +0.40 eV."]}, "run_times": {"this_property": ["Our DFT code, r²SCAN single point with density of states (12 atoms, 8×8×8 k-mesh, 14×14×14 k-mesh for the density of states): 46 s on 16 vCPUs (AMD EPYC)."]}}